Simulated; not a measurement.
{"formula": "Ca2HfPt4Ge3", "space_group": "P-4m2", "property": "optical response and colour of a metal", "method": {"name": "r²SCAN", "program": "dft", "known_error": "In our tests on 21 metals, its reflectance near 633 nm missed the measured one by 4 percentage points in the median, but by 19 to 28 in copper, TiN and AuAl₂, and in an earlier test by 38 in VN."}, "notes": ["The spectrum is that of independent particles, without local fields or spin–orbit coupling. The free electrons' damping isn't calculated, but taken as 0.1 eV. The transitions between bands are smeared by 0.1 eV, and their lifetimes, which would smooth peaks and dips, are left out.", "A reflectance is a flat surface's at normal incidence, and the colour is that of its mirror reflection in daylight. They and ε are means over polarisations. The film is free-standing and has that mean ε, and the sunlight is AM1.5G. The sphere is far smaller than the wavelength, and a value for a range is a mean over photon energy. The dip is the lowest clear local minimum from 390 to 750 nm, and its place is only rough.", "The lowest plasmon is taken as the first energy at which ε₁ rises through zero with an ε₂ under 2, or under 5 if that zero is sharp. The strongest peak of energy loss can lie far higher. Over 8 eV ε₁ often grazes zero, so the plasmon can be many eV wide, and another zero could have counted. Its energy hasn't been tested against measurement."], "structure": {"cell": {"a": 4.127, "c": 11.244}, "sites": [["Ca", "2g", 0, 0.5, 0.2666], ["Hf", "1a", 0, 0, 0], ["Pt", "1c", 0.5, 0.5, 0.5], ["Pt", "1d", 0, 0, 0.5], ["Pt", "2g", 0, 0.5, 0.8512], ["Ge", "1b", 0.5, 0.5, 0], ["Ge", "2g", 0, 0.5, 0.633]], "relaxed_in": "r²SCAN", "starting_structure": "a calculated one from the Alexandria database"}, "values": {"unscreened_plasma_energy_of_free_electrons_eV": 3.2, "least_unscreened_plasma_energy_over_polarisations_eV": 3.03, "polarisation_of_plasmon_and_onset": "none, as they are those of the mean ε", "lowest_plasmon_eV": 15.22, "interband_onset_eV": null, "reflectance_percent": {"450 nm": 46, "550 nm": 45, "633 nm": 41, "650 nm": 41}, "permittivity_at_633_nm": {"ε1": 4.5, "ε2": 13}, "dip_in_reflectance": {"wavelength_nm": 650, "reflectance_percent": 41}, "interband_ε2": {"0.5 eV": 59, "0.75 eV": 36, "1 eV": 23, "1.25 eV": 17, "1.5 eV": 17, "2 eV": 13, "3 eV": 11, "5 eV": 8.2}, "colour_CIELAB": {"L*": 72, "a*": 0, "b*": -2, "C*": 2}, "sunlight_absorbed_by_an_opaque_piece_percent": 49, "daylight_through_a_10_nm_film_percent": 31, "width_of_hyperbolic_range_eV": 0.0, "absorption_of_a_small_sphere_in_water_um2_per_um3": {"400 to 700 nm": 16, "700 to 1350 nm": 8.5}, "mean_interband_ε2_from_800_to_2500_nm": 28}, "ground_state": {"method": "r²SCAN", "program": "dft", "energy_above_hull_meV_per_atom": 80, "magnetic_order": "none"}, "notes_on_the_results": {"notes": ["The free electrons' plasma energy is 3.20 eV (3.3 across c and 3.0 along c). The mean ε₁ first rises through zero at 1.69 eV, but with an ε₂ of 14 that is too damped to count as a plasmon. The lowest zero that is sharp, or has little loss, is the plasmon at 15.22 eV.", "The mean ε₂ of the transitions between bands is already over 1 at 0.3 eV, the lowest energy that is looked at, so no onset is given. A clear window, in which it stays under 1 just above the plasmon, is looked for only where the plasmon lies under 5 eV.", "At 633 nm, by axis, ε is 5.1 + 10i across c and 3.3 + 17i along c. Depending on the polarisation, it reflects 37% across c and 48% along c, a contrast of 11 points.", "The absorption of a small sphere of it in water has no strong, clear peak between 0.5 and 5 eV, but rises to 53 μm² per μm³ by 5 eV. The sphere's plasmon needs ε₁ near −3.5 and a small ε₂.", "From 5.53 eV to 7.10 eV, ε₁ is negative for one polarisation and positive for another, and that is the widest of several such stretches. But to count as hyperbolic it has to be larger in size than ε₂ in both, and no such range is 0.05 eV wide. Within that stretch it comes nearest at 5.85 eV, where ε is 0.65 + 6.8i across c and −0.70 + 7.1i along c."]}, "run_times": {"this_property": ["r²SCAN single point with independent-particle optics (10 atoms, 324 k-points, 162-point k-mesh for the optics, 173 bands, k·p interpolation between the k-points): 3.1 min on 4 vCPUs (Intel Xeon)."]}}